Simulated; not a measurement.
{"formula": "Rb3PaGe2O8", "space_group": "P-3m1", "property": "refractive index and optical absorption", "method": {"name": "r²SCAN by independent particles, moved to HSE06's gap, without excitons, local fields, phonons or spin–orbit coupling", "program": "dft", "known_error": "In our tests on 54 crystals with direct gaps over 1.2 eV, it missed the refractive index measured below the gap by 3% on average, while Abbe numbers were about a quarter too high, and absorption near the edge was often only half the measured."}, "notes": ["If p, d or f levels of Pa form a band edge, spin–orbit coupling mixes them, which can brighten a weak or forbidden transition, though not one that parity forbids. r²SCAN misplaces the f levels of Pa, so the transitions from or to them are unreliable.", "The onsets share the error of HSE06's gap. In our three tests on gaps that end in an empty f level, HSE06 without spin–orbit coupling lay 0 to 1.1 eV above the measured optical gap.", "The remaining notes are on the crystal's structure and ground state.", "Few compounds of Pa have been made, so a missing competing phase is likelier than usual.", "Where empty 5f levels set the gap, that in r²SCAN can be far narrower than a hybrid functional's, and we haven't tested it against measurement.", "With spin–orbit coupling a gap in r²SCAN is usually too narrow, so it needn't be nearer the real one than the gap without."], "caution": "Some of these results are doubtful; see the notes after them.", "values": {"refractive_index_at_long_wavelengths": 1.72, "electronic_permittivity": 2.95, "refractive_index_at_589_nm": 1.74, "refractive_index_at_589_nm_by_polarisation": {"across c": 1.73, "along c": 1.75}, "birefringence_at_long_wavelengths": 0.019, "birefringence_at_589_nm": 0.02, "abbe_number": 42, "onset_of_direct_absorption_at_1_per_μm_eV": 5.07, "onset_above_band_gap_eV": 0.57, "onset_of_direct_absorption_at_10_per_μm_eV": 5.58, "direct_absorption_at_589_nm_per_μm": 0, "efficiency_of_an_ideal_solar_cell_0.5_μm_thick_by_direct_absorption_percent": 0.0}, "structure": {"cell": {"a": 5.901, "c": 8.371}, "sites": [["Rb", "1a", 0, 0, 0], ["Rb", "2d", "1/3", "2/3", 0.2473], ["Pa", "1b", 0, 0, 0.5], ["Ge", "2d", "1/3", "2/3", 0.7322], ["O", "2d", "1/3", "2/3", 0.9337], ["O", "6i", 0.1723, 0.8277, 0.6508]], "relaxed_in": "r²SCAN", "starting_structure": "a calculated one from the Alexandria database"}, "ground_state": {"method": "r²SCAN", "program": "dft", "energy_above_hull_meV_per_atom": 24, "magnetic_order": "none"}, "notes_on_the_results": {"notes": ["Every transition is moved up by 1.58 eV, which makes the least direct gap 4.53 eV, as in HSE06. That is also its band gap, to within 0.02 eV.", "The transition across r²SCAN's least direct gap, at Γ, is forbidden or nearly so: its Kane energy 2|p|²/m is under 0.01 eV. The first transition at that point whose mean Kane energy is 1 eV or more lies 2.95 eV higher.", "Direct absorption that is under 1 per μm, but can still matter in a thick piece, begins at the least direct gap of 4.53 eV.", "Up to 12 eV, the mean ε₂, smoothed by 0.1 eV, has 5 peaks, of which the lowest in energy and the most prominent are 0.92 at 5.7 eV, 2.3 at 6.3 eV, 2.3 at 7.9 eV and 3.7 at 10.7 eV.", "Spin–orbit coupling, which is left out, narrows the least direct gap by 0.12 eV, and may move the onsets by as much."]}, "run_times": {"this_property": ["HSE06 single point with band energies (14 atoms, 36 k-points, bands at 4 k-points): 72 s on 16 vCPUs (Intel Xeon).", "r²SCAN single point with independent-particle optics (14 atoms, 100 k-points, 121 bands, k·p interpolation between the k-points): 64 s on 4 vCPUs (Intel Xeon).", "r²SCAN single point with independent-particle optics (14 atoms, 100 k-points, 1 k-point for the optics, 37 empty bands): 24 s on 4 vCPUs (Intel Xeon).", "Together these used 25 vCPU-minutes."]}}